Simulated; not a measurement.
{"formula": "MgSnVF6", "space_group": "P-31c", "property": "electric field gradients and quadrupole couplings", "method": {"name": "r²SCAN+U (U = 1 eV on V)", "program": "dft", "known_error": "In our tests on 74 crystals, none a known magnet or with a U, 83 quadrupole couplings lay typically 10% from the measured ones, but small ones can be far off, and in four salts with nearly degenerate d orbitals Fe's Mössbauer splittings were mostly 1.6 to 3 times too large."}, "notes": ["The gradients are for atoms at rest. Vzz is the tensor's principal value of largest size. A coupling is the size of eQVzz/h, for the isotope's tabulated quadrupole moment Q (Stone, IAEA, INDC(NDS)-0833, 2021).", "Spin–orbit coupling is left out, which can move the gradients at and beside Sn. In our tests it moved some heavy elements' by next to nothing, and Bi's in Bi₂Se₃ by over half.", "The gradients are those of the magnetic state, whose order, uneven filling of the orbitals or slight distortion can give a site a gradient or an asymmetry that the structure's symmetry forbids. Where it makes a site's atoms differ, the largest is given. An NQR line leaves out the hyperfine field of that order, which would split it.", "The remaining notes are on the crystal's structure and ground state.", "In our tests on five chlorides and bromides, the gap in r²SCAN with a U was up to 1.5 eV too narrow. We have tested no fluoride, whose gap may be several eV too narrow.", "r²SCAN+U can choose the wrong magnetic order, or give one to a crystal that really has none."], "caution": "The crystal's structure or ground state is in some doubt; see the notes after the results.", "structure": {"cell": {"a": 5.38, "c": 10.131}, "sites": [["Mg", "2c", "1/3", "2/3", 0.25], ["Sn", "2b", 0, 0, 0], ["V", "2d", "2/3", "1/3", 0.25], ["F", "12i", 0.0132, 0.3668, 0.1429]], "relaxed_in": "r²SCAN+U (U = 1 eV on V)", "starting_structure": "a calculated one from the Alexandria database"}, "values": {"sites": {"Mg": {"Vzz_1e21_V_per_m2": 0.36, "asymmetry": 0.0, "isotope": "25Mg", "quadrupole_coupling_size_MHz": 1.75, "highest_NQR_line_MHz": 0.525}, "Sn": {"Vzz_1e21_V_per_m2": -1.73, "asymmetry": 0.0}, "V": {"Vzz_1e21_V_per_m2": 0.85, "asymmetry": 0.0, "Vzz_axis": "along c", "isotope": "51V", "quadrupole_coupling_size_MHz": 1.07, "highest_NQR_line_MHz": 0.23}, "F": {"Vzz_1e21_V_per_m2": -4.88, "asymmetry": 0.45}}}, "ground_state": {"method": "r²SCAN+U", "program": "dft", "energy_above_hull_meV_per_atom": 86, "magnetic_order": "ferromagnetic", "kind_of_order_is_decided_in_this_method": false}, "notes_on_the_results": {"notes": ["By Löwdin's projections, V's d orbitals hold 3.50 electrons, and dxy + dx²−y² − (dxz + dyz)/2 − dz² is −0.06, with z along the axis of Vzz. These counts move charge from anions to cations, so they compare only between sites with like neighbours, and to about 0.03 electron. A positive imbalance makes Vzz more positive, but uneven p orbitals, which aren't counted, often outweigh it.", "The remaining notes are on the crystal's structure and ground state.", "The magnetic order is undecided, since the lowest states are too close to rank with confidence.", "The gap depends on the order: in r²SCAN+U and on the same k-points, another state, with opposed spins and no net moment, has a gap that is 0.13 eV wider."]}, "run_times": {"this_property": ["r²SCAN+U single point with electric field gradients (18 atoms, 196 k-points, spin-polarised): 13 s on 16 vCPUs (AMD EPYC).", "r²SCAN+U single point (18 atoms, 196 k-points, spin-polarised): 18 s on 16 vCPUs (AMD EPYC).", "Together these used 8.3 vCPU-minutes."]}}